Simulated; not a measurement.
{"formula": "Ni2Pt3Au", "space_group": "P4/mmm", "property": "plasma frequency and Fermi velocity", "method": {"name": "r²SCAN", "program": "The DFT code and BoltzTraP2 26.3.1", "known_error": "In our tests on 28 metals, its plasma frequencies missed the measured ones by 13% in the median and were mostly too high, most of all in the magnets Fe and FeSn, at 1.7 and 2.6 times the measured."}, "notes": ["BoltzTraP2 interpolated the bands from 225 irreducible k-points. The sums over the Fermi surface are at 300 K, without spin–orbit coupling. The plasma frequency is Drude's, unscreened. All electrons are taken to have one mean free path λ, which isn't calculated. Correlations that make electrons heavier are left out.", "These are the figures of the magnetic order that is given, and can change much with that order.", "The remaining notes are on the crystal's structure and ground state.", "r²SCAN can give a metal moments that are too large, or that the real one lacks, and can choose the wrong order."], "values": {"plasma_frequency_eV": 6.38, "rms_fermi_velocity_1e5_m_per_s": 5.1, "resistivity_times_mean_free_path_1e-16_ohm_m2": 7.95, "lowest_plasma_frequency_eV": 5.78, "highest_plasma_frequency_eV": 6.66, "resistivity_times_mean_free_path_along_best_axis_1e-16_ohm_m2": 7.16, "resistivity_times_mean_free_path_along_worst_axis_1e-16_ohm_m2": 10.2, "spin_polarisation_of_current_percent": 41}, "structure": {"cell": {"a": 2.758, "c": 11.222}, "sites": [["Ni", "2g", 0, 0, 0.1566], ["Pt", "1c", 0.5, 0.5, 0], ["Pt", "2h", 0.5, 0.5, 0.3076], ["Au", "1b", 0, 0, 0.5]], "relaxed_in": "r²SCAN", "starting_structure": "a calculated one from the Alexandria database"}, "ground_state": {"method": "r²SCAN", "program": "dft", "energy_above_hull_meV_per_atom": 34, "magnetic_order": "ferromagnetic"}, "notes_on_the_results": {"notes": ["The plasma frequency is 6.66 eV in the ab plane and 5.78 along c, with a root mean square of 6.38.", "The resistivity times λ is 7.16 × 10⁻¹⁶ Ω m² in the ab plane and 10.2 along c, with a harmonic mean of 7.95.", "The mean plasma frequency is 5.36 eV for the majority spin and 3.46 eV for the minority spin, which add in squares. In these sums the two spins have 0.17 and 0.68 states per eV and atom, with root-mean-square velocities of 9.53 and 3.10 × 10⁵ m/s. With one relaxation time, the current's spin polarisation is 41%, in favour of the majority spin."]}, "run_times": {"this_property": ["r²SCAN single point with band energies, 3 runs (6 atoms, 1,296 k-points, spin-polarised): from 14 s (bands at 225 k-points) to 19 s (bands at 320 k-points) on 16 vCPUs (AMD EPYC), summing to 48 s.", "BoltzTraP2, band interpolation and Boltzmann transport, 2 runs (6 atoms, 21 bands): 24 s (98 irreducible k-points) and 31 s (225 irreducible k-points) on 4 vCPUs (AMD EPYC).", "Together these used 16 vCPU-minutes."]}}